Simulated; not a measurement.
{"formula": "Ba2PdZn3Sn4", "space_group": "P-4m2", "property": "Bader charges", "method": {"name": "r²SCAN, with Bader's analysis of the density", "program": "our DFT code", "known_error": "In our tests on over 100 crystals, our DFT code's and VASP's mean charges of an element differed by 0.01 e in the median, and by about 0.3 e at most, in perchlorates, where our DFT code's match a calculation with all the electrons."}, "notes": ["Sites are numbered by element in the order of the structure's list, and are given only where an element's atoms differ by 0.05 e or more.", "A Bader charge is not an oxidation state: in a salt it's usually smaller, and in an alloy it also counts how the atoms share the space.", "Our own script averages the atoms' charges, and gives any maximum of the density on a bond between two like atoms of a non-metal or metalloid to those atoms.", "Electrons between the atoms, as in an electride, count as an atom's unless the density has a maximum there.", "The values leave out spin–orbit coupling."], "values": {"mean_charges_e": {"Ba": 1.25, "Pd": -0.75, "Zn": -0.13, "Sn": -0.34}, "charges_of_unlike_sites_e": {"Zn1": -0.03, "Zn2": -0.18, "Sn1": -0.39, "Sn2": -0.37, "Sn3": -0.3}, "mean_basin_volumes_Å3": {"Ba": 27.3, "Pd": 24.1, "Zn": 19.6, "Sn": 28.9}}, "structure": {"cell": {"a": 4.755, "c": 11.207}, "sites": [["Ba", "2g", 0, 0.5, 0.2427], ["Pd", "1a", 0, 0, 0], ["Zn", "1b", 0.5, 0.5, 0], ["Zn", "2g", 0, 0.5, 0.6371], ["Sn", "1c", 0.5, 0.5, 0.5], ["Sn", "1d", 0, 0, 0.5], ["Sn", "2g", 0, 0.5, 0.8799]], "relaxed_in": "r²SCAN", "starting_structure": "a calculated one from the Alexandria database"}, "ground_state": {"method": "r²SCAN", "program": "our DFT code", "energy_above_hull_meV_per_atom": 51, "magnetic_order": "none"}, "run_times": {"this_property": ["Our DFT code, r²SCAN single point with Bader charges (10 atoms, 384 k-points): 43 s on 4 vCPUs (AMD EPYC)."]}}